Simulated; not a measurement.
{"formula": "Sr2MgGe2O7", "space_group": "P-42_1m", "property": "core-level binding energy in X-ray photoemission", "of": {"line": "Sr 3d5/2"}, "method": {"name": "HSE06 without the valence electrons' spin–orbit coupling, with a core electron taken out of one atom in a supercell of 48 atoms, and the valence electrons relaxed (ΔSCF)", "program": "dft", "known_error": "In our tests without moments, this calculation in HSE06 put 15 measured lines of elements past Ti too low by 0.4 to 2.8 eV, so only differences between one element's crystals should be set against measurements."}, "notes": ["The hole leaves the supercell charged. The DFT code adds 0.80 eV for its periodic images, with the electrons' permittivity of 2.9 to 3.0 that it gives in r²SCAN.", "Counted from the valence band's top, an energy tells as much of that top as of the atom's charge, and a spectrum that is counted from the Fermi level would lie higher.", "The energies are the calculation's own, with no measured line to set their scale. In the supercell, the DFT code's search for a lower state of the electrons was off. Satellites, vibrations and surfaces are left out.", "The remaining notes are on the crystal's structure and ground state.", "The gap in r²SCAN is typically 20 to 30% too narrow, by our tests."], "values": {"binding_energy_from_the_valence_band_top_eV": 129.29, "counted_from": "the valence band's top"}, "structure": {"cell": {"a": 8.175, "c": 5.318}, "sites": [["Sr", "4e", 0.1652, 0.6652, 0.4917], ["Mg", "2a", 0, 0, 0], ["Ge", "4e", 0.3572, 0.8572, 0.0505], ["O", "2c", 0, 0.5, 0.817], ["O", "4e", 0.3615, 0.8615, 0.7261], ["O", "8f", 0.0816, 0.1783, 0.7949]], "relaxed_in": "r²SCAN", "starting_structure": "a calculated one from the Materials Project"}, "ground_state": {"method": "r²SCAN", "program": "dft", "energy_above_hull_meV_per_atom": 0, "magnetic_order": "none"}, "notes_on_the_results": {"notes": ["The same calculation in plain r²SCAN gives 131.42 eV. Part of that difference is the core's own, and alike in all of the element's crystals."]}, "run_times": {"this_property": ["HSE06 single point (24 atoms, 16 k-points): 30 s on 16 vCPUs (AMD EPYC).", "r²SCAN DFPT permittivity and Born charges with their ground state (24 atoms, 24 k-points, further k-points of its own for the field's response): 29 s on 16 vCPUs (AMD EPYC).", "pydefect, image-charge correction: 2 s on 4 vCPUs (AMD EPYC).", "HSE06 ΔSCF core-level binding energy from a ground state and a spin-polarised core-hole run (48 atoms, 2×2×2 k-mesh): 17 min on 16 vCPUs (AMD EPYC).", "r²SCAN single point (24 atoms, 16 k-points): 13 s on 4 vCPUs (AMD EPYC).", "r²SCAN ΔSCF core-level binding energy from a ground state and a spin-polarised core-hole run (48 atoms, 2×2×2 k-mesh): 40 s on 16 vCPUs (AMD EPYC).", "Together these used 4.9 vCPU-hours."]}}